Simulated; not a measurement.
{"formula": "ScHfZn4", "space_group": "F-43m", "property": "a calculation that gave no result", "of": {"calculation": "magnetocrystalline anisotropy", "settings": {"functional": "r2SCAN", "self-consistent": false}}, "method": {"name": "magnetocrystalline anisotropy, for the crystal as relaxed in r²SCAN", "program": "dft"}, "notes": ["The remaining notes are on the crystal's structure and ground state.", "r²SCAN can give a metal moments that are too large, or that the real one lacks, and can choose the wrong order."], "structure": {"cell": {"a": 7.318}, "sites": [["Sc", "4a", 0, 0, 0], ["Hf", "4c", 0.25, 0.25, 0.25], ["Zn", "16e", 0.6247, 0.6247, 0.6247]], "relaxed_in": "r²SCAN", "starting_structure": "a calculated one from the Alexandria database"}, "ground_state": {"method": "r²SCAN", "program": "dft", "energy_above_hull_meV_per_atom": 41, "magnetic_order": "ferromagnetic"}, "notes_on_the_results": {"notes": ["No orbital moments are given, since the spins' response to spin–orbit coupling could not be solved. By its cubic symmetry the crystal has no anisotropy of second order."]}, "run_times": {"this_calculation": ["r²SCAN single point with force-theorem magnetic anisotropy, stopped by an error (6 atoms, 7×7×7 k-mesh, spin-polarised): 8 s on 16 vCPUs (AMD EPYC)."]}}